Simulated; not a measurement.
{"property": "adsorption energy", "adsorbate": "BMe3", "adsorbate_name": "trimethylborane", "adsorbate_formula": "C3H9B", "surface": "bare NiSi(010), in the setting Pnma, whose b is the shortest axis", "series": ["Adsorption of compounds of B on bare NiSi(010), in the setting Pnma, whose b is the shortest axis, changing the ligands", "Adsorption of the compounds MMe3 on bare NiSi(010), in the setting Pnma, whose b is the shortest axis, changing the central atom M", "Adsorption of BMe3 on bare silicides and aluminides, changing the compound"], "definition": "The energy of the slab with one adsorbate, less those of the relaxed clean slab and the free adsorbate, so that a negative one means binding. It has no zero-point, thermal or spin–orbit term.", "method": "Plane-wave PAW DFT, with a dipole correction and Gaussian smearing of 0.2 eV, extrapolated to none. r²SCAN+rVV10 relaxed the slabs at a cutoff of 570 eV with a shifted 2×2 mesh, and their energies are single points with a shifted 3×3 mesh. rev-vdW-DF2 and vdW-DF2 each relaxed the lowest structure and its references again, with no search of its own (so a looser form may be lower in it) and with the slab scaled to its own lattice, at 510 eV (570 for vdW-DF2). The free adsorbate is in a box, at Γ with 0.01 eV of smearing, relaxed from a conformer that the learned potential OrbMol chose. The DFT code's cutoffs are the middle of a smooth edge, and its single points have its search for lower electronic states. The slab's runs have no spin.", "slab": "The slab was cut from the bulk crystal, with 5 atomic layers. The lowest 2 are held at the bulk's places. Its cell has 40 Ni and 40 Si, and one adsorbate on one side, which is 0.89 per nm².", "search": "The learned potential PET-MAD with D3 and another learned potential proposed poses from 240 starts and 48 further moves. DFT took a few steps in 10 trials, and went on to relax 4. The search was for the whole molecule, and didn't look for its reactions, whose products may lie much lower. Starts were put in contact, so a barrier may lie between the gas and a structure here.", "known_errors": "This sort of face wasn't checked against measurements. On others r²SCAN+rVV10 mostly bound small adsorbates too strongly, with mean errors of 23% for atoms, radicals and CO on bare metals, 31% for other molecules there and 41% on bare conducting compounds. Against the RPA on its own structures, on Cu, Ru, Mo and TiN, r²SCAN+rVV10 bound molecules more strongly by 0.42 eV on average (44%, in 38 cases), and atoms and radicals by 0.45 eV (12%, in 17). rev-vdW-DF2 did so by 21% and 13%. In 70 random cases, two searches that were at least as thorough as this one differed by over 0.05 eV in five (by up to 1.2 eV, or about 50%), and in a sixth only one of them found a minimum with the molecule whole. So a lower structure is missed in a few per cent or more. In 25 cases, 1.3 to 2 times the area moved the energy by 0.02 eV on average (1%), and 0.19 at most. On ten metallic faces two more held layers moved CO's and O's energies by 0.06 eV on average (2%), and by 0.13 at most.", "notes": ["This five-layer slab takes a (1×2) distortion of up to 0.5 Å, which is calculated and not a measured one, and an adsorbate can change it.", "The energies here count from a higher, metastable form."], "doubts": ["Some of these results are doubtful; see the notes after them."], "adsorption_energy_eV": {"r²SCAN+rVV10": -0.66, "rev-vdW-DF2": -0.45, "vdW-DF2": -0.34}, "agreement": "The 3 functionals agree on the sign. They span 0.32 eV, or 48% of r²SCAN+rVV10's value.", "log10_of_the_desorption_rate_per_s": {"about": "Only an estimate, which takes the binding energy for the barrier. Its prefactor of 1e16 per second is assumed, and could be off by two or three powers of ten. Each 0.1 eV of error in the energy is about another, and r²SCAN+rVV10 mostly binds too strongly, so the true rate is probably higher, and may lie outside the range. A reaction may come first.", "150 °C": {"r²SCAN+rVV10": 8, "range_over_the_functionals": [8, 12]}, "300 °C": {"r²SCAN+rVV10": 10, "range_over_the_functionals": [10, 13]}}, "in_r²SCAN+rVV10": {"geometry": {"about": "A bond here is a distance within 0.4 Å of the sum of two covalent radii, or 0.3 Å with H.", "binding": "Its B is bonded to 1 Ni and 1 Si of the surface; 1 of its C is bonded to 1 Ni of the surface; 1 of its H is bonded to 1 Ni of the surface; 1 of its C is bonded to 1 Si of the surface.", "bonds_to_the_surface": {"adsorbate B (which had bonds to 3 C) to surface Ni": {"ang": [2.25], "bond_index_ICOBI": [0.2]}, "adsorbate C (which had bonds to 1 B and 3 H) to surface Ni": {"ang": [2.22], "bond_index_ICOBI": [0.1]}, "adsorbate B (which had bonds to 3 C) to surface Si": {"ang": [2.17], "bond_index_ICOBI": [0.5]}, "adsorbate H (which had bonds to 1 C) to surface Ni": {"ang": [1.8], "bond_index_ICOBI": [0.06]}, "adsorbate C (which had bonds to 1 B and 3 H) to surface Si": {"ang": [2.16], "bond_index_ICOBI": [0.32]}}, "height_of_its_lowest_B_over_the_outermost_Ni_and_Si_ang": 1.94, "its_most_changed_bonds_free_and_adsorbed_ang": {"B–C": [[1.567, 1.752], [1.568, 1.617], [1.567, 1.597]], "C–H": [[1.091, 1.136], [1.091, 1.098], [1.099, 1.092], [1.098, 1.092]]}, "angles_free_and_adsorbed_deg": {"at its bonded B": [[119.6, 120.1, 120.3], [106.9, 109.6, 116.8]]}, "largest_move_in_the_slab_but_for_H_ang": {"Ni": 0.26}, "shortest_distance_to_its_periodic_images_ang": 5.87}, "parts_of_the_energy_eV": {"straining_the_slab": 0.16, "straining_the_adsorbate": 1.4, "between_its_periodic_images_without_the_slab": 0.0, "joining_the_two_in_those_shapes": -2.22}, "rVV10's_term_within_the_whole_eV": -0.46, "bader_charges_e": {"net_on_the_adsorbate's_atoms": -0.43, "at_its_closest_bonds_before_and_after": {"adsorbate B (which had bonds to 3 C)": [2.08, 1.54], "adsorbate H (which had bonds to 1 C)": [-0.02, -0.01], "surface Ni": [-0.53, -0.25], "adsorbate C (which had bonds to 1 B and 3 H)": [-0.67, -0.69]}}, "dipole_of_the_free_adsorbate_debye": 0.04, "work_function_clean_and_covered_eV": [4.81, 4.19], "d_band_centre_of_the_clean_site_from_the_fermi_level_eV": {"Ni": -1.97}, "other_relaxed_structures": [{"binding": "Its B is bonded to 1 Si of the surface.", "closest_bonds": ["adsorbate B (which had bonds to 3 C) to surface Si, 2.18 Å"], "energy_from_the_same_zero_eV": -0.44}], "structure": {"about": "In Å, from the slab's nearest atom, with z along the outward normal.", "cell_ang": [[10.179, 0.0, 0.0], [0.0, 11.095, 0.0], [0.0, 0.0, 28.0]], "adsorbate": ["B 1.37 -0.58 1.69", "C -0.19 -0.64 2.12", "H -0.36 0.04 2.95", "H -0.48 -1.66 2.39", "H -1.04 -0.35 1.42", "C 2.31 0.39 2.54", "H 2.24 0.07 3.59", "H 3.37 0.36 2.28", "H 1.99 1.43 2.50", "C 2.07 -2.19 1.79", "H 1.87 -2.17 2.86", "H 3.15 -2.26 1.66", "H 1.59 -3.12 1.46"], "nearest_atoms_of_the_slab": ["Ni 0.00 0.00 0.00", "Si 1.64 -1.55 -0.24", "Ni -2.51 0.66 -0.35", "Ni 2.51 0.65 -0.31", "Si 4.23 -4.26 -0.25", "Ni 5.07 -0.09 -0.25", "Si -0.77 2.24 -0.26", "Si -3.41 -1.51 -0.26", "Si -0.86 -4.23 -0.15", "Si -1.43 -0.92 -1.64", "Ni 2.52 -5.66 -0.27", "Si 4.35 2.13 -0.27", "Ni 2.62 -3.19 -1.64", "Si 1.84 3.23 -0.25", "Ni 0.10 -2.61 -1.59", "Si 3.56 -0.97 -1.64", "Si 0.99 -4.83 -1.68", "Ni 5.18 -2.59 -1.62", "Si 0.90 0.89 -1.87"]}}, "as_the_other_functionals_relaxed_it": {"rev-vdW-DF2": {"lattice_longer_by_percent": 0.9, "binding": "1 of its C is bonded to 1 Ni of the surface; its B is bonded to 1 Ni and 1 Si of the surface; 1 of its H is bonded to 1 Ni of the surface. Within the slab 1 Ni–Si bond formed.", "bond_from_its_C_to_Ni_ang": 2.26, "clean_slab's_largest_move_from_r²SCAN+rVV10's_scaled_one_ang": 0.5}, "vdW-DF2": {"lattice_longer_by_percent": 4.0, "binding": "No atom of it is within bonding distance of the surface, and it has no ordinary hydrogen bond.", "distance_from_its_H_to_Ni_ang": 2.97, "clean_slab's_largest_move_from_r²SCAN+rVV10's_scaled_one_ang": 0.5}}, "orbital_levels_from_the_vacuum_eV": {"about": "An empty level within 1.2 eV of the vacuum is left out.", "r²SCAN+rVV10": {"free_adsorbate": {"highest_filled": -7.38}}}, "notes_on_the_results": {"doubts": ["In rev-vdW-DF2 an atom of the slab far from the adsorbate moved by 0.4 Å, so that value may depend on the size of the cell, and compare two forms of the slab."]}, "runs_below": "They are those on the slab with its adsorbate, and any that ran out of memory. The references' had like inputs, and are left out with their warnings. The first steps were stopped after six on purpose, which the DFT code can call a failure.", "run_times": ["relaxations with a learned potential, and not DFT (93 atoms): 36 s on one shared H100.", "search for poses with the learned potential PET-MAD-S 1.6.0 and D3 (93 atoms): 793 s on 16 vCPUs (Intel Xeon).", "r²SCAN+rVV10 first steps from several poses in the DFT code, 3 runs (93 atoms): 451 to 2,180 s each on 8 vCPUs (AMD EPYC, Intel Xeon).", "r²SCAN+rVV10 relaxation, 4 runs (93 atoms): 351 to 777 s each on 8 vCPUs (AMD EPYC).", "run in the DFT code that needed more memory: 401 s on 8 vCPUs (AMD EPYC).", "r²SCAN+rVV10 single point (93 atoms): 561 s on 16 vCPUs (Intel Xeon).", "r²SCAN+rVV10 single point (93 atoms): 318 s on 8 vCPUs (AMD EPYC).", "rev-vdW-DF2 relaxation (93 atoms): 713 s on 8 vCPUs (Intel Xeon).", "rev-vdW-DF2 single point (93 atoms): 75 s on 8 vCPUs (AMD EPYC).", "vdW-DF2 relaxation (93 atoms): 623 s on 8 vCPUs (AMD EPYC).", "vdW-DF2 single point (93 atoms): 360 s on 8 vCPUs (Intel Xeon)."]}